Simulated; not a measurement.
{"formula": "ZnInAlTeSe3", "space_group": "P1", "property": "effective masses", "method": {"name": "r²SCAN+rVV10 without spin–orbit coupling or phonons, as the bare bands' conductivity masses, averaged over each edge's carriers at 300 K", "program": "The DFT code and BoltzTraP2 26.3.1", "known_error": "In our tests against HSE06 with spin–orbit coupling, r²SCAN's mean masses were 8% off for the electrons of 12 semiconductors and 13% off for the holes of nine, which were mostly too light."}, "notes": ["A carrier's mass is the harmonic mean over directions.", "The distance to the next band is the least at one k-point, among the states within 0.1 eV of the edge.", "Spin–orbit coupling on its heavy atoms can change the masses markedly.", "The remaining notes are on the crystal's structure and ground state.", "The gap in r²SCAN+rVV10 is typically 20 to 30% too narrow, by our tests."], "values": {"electron_mass_mₑ": 0.2, "electron_masses_by_direction_mₑ": {"at 10° from [11−1]": 0.17, "at 8° from [1−10]": 0.21, "at 20° from the normal to the ab plane": 0.23}, "electron_density_of_states_mass_mₑ": 0.19, "effective_density_of_conduction_states_at_300_K_per_cm3": 2e+18, "conduction_bottom_at": "Γ", "distance_to_the_next_conduction_band_eV": 0.79, "hole_mass_mₑ": 0.48, "hole_masses_by_direction_mₑ": {"at 2° from [11−1]": 0.19, "at 12° from [111]": 1.1, "along [1−10]": 5.4}, "hole_density_of_states_mass_mₑ": 1.0, "effective_density_of_valence_states_at_300_K_per_cm3": 2.5e+19, "valence_top_at": "Γ", "distance_to_the_next_valence_band_eV": 0.23}, "structure": {"cell": {"a": 5.679, "b": 5.689, "c": 7, "alpha": 112.79, "beta": 113.14, "gamma": 90.7}, "sites": [["Zn", "1a", 0, 0, 0], ["In", "1a", 0.2275, 0.7398, 0.4872], ["Al", "1a", 0.4854, 0.516, 0.0021], ["Te", "1a", 0.6385, 0.1592, 0.73], ["Se", "1a", 0.1011, 0.6071, 0.7556], ["Se", "1a", 0.3877, 0.3604, 0.2429], ["Se", "1a", 0.8361, 0.891, 0.2421]], "relaxed_in": "r²SCAN+rVV10", "starting_structure": "a calculated one from the Open Quantum Materials Database"}, "ground_state": {"method": "r²SCAN+rVV10", "program": "dft", "energy_above_hull_meV_per_atom": 33, "magnetic_order": "none"}, "run_times": {"this_property": ["r²SCAN+rVV10 single point with band energies, 5 runs (7 atoms, 4×4×4 k-mesh): from 14 s (bands at 320 k-points) to 19 s (bands at 295 k-points) on 16 vCPUs (AMD EPYC), summing to 79 s.", "BoltzTraP2, band interpolation and Boltzmann transport (7 atoms, 4 bands, 698 irreducible k-points): 16 s on 4 vCPUs (AMD EPYC).", "Together these used 22 vCPU-minutes."]}}